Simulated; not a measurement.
{"formula": "Ti10Nb4Ga", "space_group": "C2/m", "property": "orbital make-up of the electronic states", "method": {"name": "r²SCAN, with Löwdin's projections of the states", "program": "our DFT code", "known_error": "In our tests on 61 crystals, our DFT code and VASP agreed within 0.05 eV on a centre and 1 point on a share nine times in ten, but another choice of orbitals often changes a share by 10 to 60% of itself, and typically moves a centre by 0.1 eV, or by 0.3 for an early metal's d and 0.7 for a metal's p."}, "notes": ["Our DFT code projects the states on free atoms' orbitals, made orthogonal by Löwdin's method, and our own script averages over energy, so counts and shares are approximate.", "A shell's centre is the mean energy of the middle 80% of its filled states, over all its element's atoms, and its marks are the means around their 10% and 90% points. Its count includes its share of the bonds, so a formally empty shell has one too.", "Energies are from the Fermi level, and states are counted down to −17 eV. A shell may have gaps between its marks, so its centre is a mean and needn't be a level. Weight in a distant band can pull a mark far out, and the centre too.", "Densities of states are of both spins, and are converged to about 5%, except beside narrow peaks and in dips. Those at the Fermi level are averaged over about 0.1 eV, so beside a steep edge they take in its tail.", "The rest of the states lies in shells that aren't named, such as most elements' outer s, or in no orbital, as between the atoms. Most metals' empty p shells aren't projected on, so their neighbours' counts and shares take in part of that weight.", "The remaining notes are on the crystal's structure and ground state.", "r²SCAN can give a metal moments that are too large, or that the real one lacks, and can choose the wrong order."], "values": {"filled_shells": {"Ti 3d": {"electrons_per_atom": 2.9, "centre_eV": -1.2, "lower_mark_eV": -2.7, "upper_mark_eV": -0.2}, "Nb 4d": {"electrons_per_atom": 4.5, "centre_eV": -1.52, "lower_mark_eV": -2.9, "upper_mark_eV": -0.4}, "Ga 4s": {"electrons_per_atom": 1.2, "centre_eV": -6.75, "lower_mark_eV": -7.5, "upper_mark_eV": -3.6}, "Ga 4p": {"electrons_per_atom": 2.8, "centre_eV": -2.4, "lower_mark_eV": -4.2, "upper_mark_eV": -0.7}}, "states_at_the_fermi_level_per_eV_per_atom": 1.2, "mean_states_per_eV_per_atom_in_ranges_from_the_fermi_level": {"−1.5 to 0 eV": 1.39, "−0.3 to 0 eV": 1.25, "0 to 0.3 eV": 1.08, "0 to 1.5 eV": 1.04}, "shares_at_the_fermi_level_percent": {"Ti 3d": 62, "Nb 4d": 21, "Ga 4p": 2, "the rest": 14}, "states_at_the_fermi_level_per_eV_per_atom_of_its_element": {"Ti 3d": 1.12, "Nb 4d": 0.97, "Ga 4s": 0.039, "Ga 4p": 0.3}}, "structure": {"cell": {"a": 13.857, "b": 4.598, "c": 8.525, "beta": 105.55}, "sites": [["Ti", "4i", 0.0704, 0, 0.3994], ["Ti", "4i", 0.1326, 0, 0.7959], ["Ti", "4i", 0.2702, 0, 0.6063], ["Ti", "4i", 0.3311, 0, 0.995], ["Ti", "4i", 0.469, 0, 0.7988], ["Nb", "4i", 0.2058, 0, 0.2004], ["Nb", "4i", 0.4026, 0, 0.4051], ["Ga", "2a", 0, 0, 0]], "relaxed_in": "r²SCAN", "starting_structure": "a calculated one from the Alexandria database"}, "ground_state": {"method": "r²SCAN", "program": "our DFT code", "energy_above_hull_meV_per_atom": 68, "magnetic_order": "antiferromagnetic"}, "notes_on_the_results": {"notes": ["Within 1.5 eV of the Fermi level the density of states, per eV and atom and averaged over about 0.1 eV, is highest (1.82) at −0.95 eV. It stays above half of that from −1.43 to +1.18 eV. Within 1.5 eV of the Fermi level it is lowest (0.65) at the upper end of that range.", "The remaining notes are on the crystal's structure and ground state.", "The crystal's relaxation began in space group P-1 with 15 atoms in the primitive cell, and ended within 0.03 Å of the higher symmetry of space group C2/m."]}, "run_times": {"this_property": ["Our DFT code, r²SCAN single point with density of states (30 atoms, 120 k-points, 560-point k-mesh for the density of states, spin-polarised): 19 min on 16 vCPUs (Intel Xeon)."]}}